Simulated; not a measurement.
{"series": "A molecule breaks one of a surface atom's bonds (the etchant: H₂O₂; the proton's relay: none; the surface: Si(100)-(2×1), with one H on each dimer atom; the site: 1; the atom's end groups: H; the atom's bonds to the solid: 3; the strain, in %: -2; the kind of bond: one to the solid)", "what_changes": "the bond", "about": "These values are gathered from the members' own records, and the series may have further members that aren't given here. A pair of members is compared in the methods that have both. The methods disagree on it if two put it in opposite orders, each by more than any stated margin, and it's otherwise too close to tell if one is within that margin. Signs are counted likewise. A percentage is null where the mean size is within the margin. Agreement between methods doesn't show that they're right.", "quantities": [{"quantity": "the reaction energy, in eV", "methods_and_checks": ["Plane-wave PAW DFT on slabs in VASP 6.6.1, with no zero-point terms. A learned potential proposed the structures, r²SCAN+rVV10 converged them, and any other method is a single point on those. Where 17 saddles from the same search were set against experiments, mostly for small molecules on silicon and metals, r²SCAN+rVV10's energy from the gas was off by 0.38 eV on average (70% of their mean size), and too low in 16. Against seven measured activation energies of eliminations from silanes, halodisilanes and germanes in the gas, r²SCAN+rVV10 with zero-point terms was off by 0.18 eV on average (8%), and missed our mark on the changes between like reactions (0.28 eV off, or about 100% of their mean size). On those molecules ωB97M-V (7%) and CCSD(T) (5%) met our marks. The highest step of one atom's removal didn't predict the measured activation energies of eight whole etches of Si and SiO₂, and missed our mark. Three of those, all by halogens or their atoms, had a stage for which no path to a stable product was found, and the other five were off by 0.8 eV on average (about 80%). These checks, and any counts of repeated searches, are from calculations in our DFT code, another code. The quickest 26 of 28 steps that were searched afresh in both codes had the same sort of outcome, though in one a search found only a part of the path. Their r²SCAN+rVV10 barriers and other energies differed by a mean 0.018 eV (under 2%), and by at most 0.05 eV but for two reaction energies (0.13 and 0.28 eV), whose searches probably found different products. The other 2 weren't compared. RPBE has no dispersion term, so can put a state that dispersion binds, as it does a large adsorbed molecule, far too high. The methods' agreement is therefore also counted without it."], "members": [{"member": "to *Si (a back bond)", "note": "Its own record lists a doubt. A search for the etchant's first reaction there has a record of its own.", "r²SCAN+rVV10": -4.0, "HSE06-D3(BJ)": -3.83, "rev-vdW-DF2": -3.72, "RPBE": -3.01}, {"member": "to *SiH (a dimer bond)", "note": "Its own record lists a doubt. A search for the etchant's first reaction there has a record of its own.", "r²SCAN+rVV10": -5.24, "HSE06-D3(BJ)": -5.09, "rev-vdW-DF2": -4.92, "RPBE": -4.27}], "agreement": {"margin": 0.03, "all methods but RPBE": {"on_each_member's_sign": {"agree": 2, "disagree": 0}, "on_each_pair's_order": {"agree": 1, "disagree": 0}}, "all methods": {"on_each_member's_sign": {"agree": 2, "disagree": 0}, "on_each_pair's_order": {"agree": 1, "disagree": 0}}, "HSE06-D3(BJ) against r²SCAN+rVV10": {"on_each_member's_sign": {"agree": 2, "disagree": 0}, "on_each_pair's_order": {"agree": 1, "disagree": 0}, "mean_difference": 0.16, "mean_absolute_difference_as_percent_of_the_mean_size": 3.5, "mean_absolute_difference_in_changes_between_members_as_percent_of_their_mean_size": 1.6}, "rev-vdW-DF2 against r²SCAN+rVV10": {"on_each_member's_sign": {"agree": 2, "disagree": 0}, "on_each_pair's_order": {"agree": 1, "disagree": 0}, "mean_difference": 0.3, "mean_absolute_difference_as_percent_of_the_mean_size": 6.5, "mean_absolute_difference_in_changes_between_members_as_percent_of_their_mean_size": 3.2}, "RPBE against r²SCAN+rVV10": {"on_each_member's_sign": {"agree": 2, "disagree": 0}, "on_each_pair's_order": {"agree": 1, "disagree": 0}, "mean_difference": 0.98, "mean_absolute_difference_as_percent_of_the_mean_size": 21.2, "mean_absolute_difference_in_changes_between_members_as_percent_of_their_mean_size": 1.6}}}]}